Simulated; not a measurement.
{"formula": "SrSF", "space_group": "Cmce", "property": "band gap", "method": {"name": "HSE06, without phonons or spin–orbit coupling, but for the values that name the coupling", "program": "dft", "known_error": "In our tests on 150 semiconductors to which it gave 1 to 4 eV, HSE06 missed the measured gap by 0.3 eV on average, and was up to about 1 eV too narrow in ionic ones."}, "notes": ["HSE06's band edges were sought on its k-mesh, at points where the ground state's bands lie at or near their edges, and where its own levels pointed to a narrower gap. So a place that symmetry doesn't fix is usually taken from those bands, and is only rough.", "Coordinates of k are in the reciprocal axes of the conventional cell."], "structure": {"cell": {"a": 13.201, "b": 6.047, "c": 6.042}, "sites": [["Sr", "8d", 0.1489, 0, 0], ["S", "8f", 0, 0.1234, 0.3766], ["F", "8e", 0.25, 0.2573, 0.25]], "relaxed_in": "r²SCAN", "starting_structure": "a calculated one from the Alexandria database"}, "values": {"band_gap_eV": 2.72, "gap_type": "indirect", "valence_top_at": "zone-boundary point k = (1, 0, 0)", "conduction_bottom_at": "near k = (0.95, 0.27, 0.25)", "least_direct_gap_eV": 3.38, "least_direct_gap_at": "near k = (1, 0.2, 0.2)", "band_gap_with_spin_orbit_eV": 2.72}, "ground_state": {"method": "r²SCAN", "program": "dft", "energy_above_hull_meV_per_atom": 13, "band_gap_eV": 2.0, "magnetic_order": "none"}, "notes_on_the_results": {"notes": ["Spin–orbit coupling doesn't change the gap in r²SCAN on this structure, and so is taken not to change HSE06's."]}, "run_times": {"this_property": ["HSE06 single point with band energies (12 atoms, 36 k-points, bands at 6 k-points): 17 s on 16 vCPUs (AMD EPYC).", "r²SCAN+SOC single point with band energies (12 atoms, 36 k-points, with a search for the band edges over many further k-points): 37 s on 16 vCPUs (AMD EPYC).", "Together these used 14 vCPU-minutes.", "Of these, the runs added for a study of the band edges with spin–orbit coupling (methods run: r²SCAN+SOC) used 9.9 vCPU-minutes.", "A calculation may also rest on runs that weren't added for it."]}}